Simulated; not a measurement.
{"series": "the step X–H + HF → X–F + H₂ (X is the site's own atom), at the dangling bonds in a stack of Si₄O₅N₂ on Si(001)", "what_changes": "the site", "about": "These values are gathered from the members' own records, and the series may have further members that aren't given here. A pair of members is compared in the methods that have both. The methods disagree on it if two put it in opposite orders, each by more than any stated margin, and it's otherwise too close to tell if one is within that margin. Signs are counted likewise. A percentage is null where the mean size is within the margin. Agreement between methods doesn't show that they're right.", "quantities": [{"quantity": "the barrier from the start, in eV", "methods_and_checks": ["Plane-wave PAW DFT, with waves that fade out about a cutoff of 510 eV and end at 561, the one k-point (¼, ¼, ¼) and 0.01 eV of Gaussian smearing. A learned potential proposed each route, and r²SCAN and HSE06 each relaxed its ends and its elastic band, unless a member's note says otherwise. The other hybrids are single points on HSE06's path, and the other functionals on r²SCAN's. Each member has its own lowest route, so the partner atoms can differ, as well as what the series changes. A route has a start and an end. Each is this route's own local minimum, with the reactants or the products side by side, and their lowest form can lie well under it. A site alone was relaxed once from the clean stack's structure, with no search for lower forms. Against 10 measured activation energies of H₂'s reaction with dangling bonds and of the H's loss, with zero-point terms, HSE06 was 0.35 eV off on average (16% of their size). That missed our marks, but beat predicting no change between like cases. The others' mean misses were: HISS 0.36 eV (17%), r²SCAN 0.39 eV (18%). At the Si and Ge of a channel, its barriers counted from H₂ in the gas were on average 0.33 eV too low (21%), and its energies to free an H atom 0.48 eV too high (18%). Some of the measured barriers count from H₂ dissolved in the oxide, which could move that first error by 0.1 eV (6%) either way. Those are all in Si, SiGe, SiC or SiO₂, and no other material's, passivant's or step's energy was checked."], "members": [{"member": "a dangling bond on Si, backed by three Si (a centre of the Pb family), at H119, 0.9 Å into the Si from interface 1, Si(001) under Si₄O₅N₂", "note": "In r²SCAN another route's start, with the reactants placed otherwise, lies 0.22 eV under this one's, so the barrier from there is that much higher.", "HSE06": 1.38, "HISS": 1.52, "r²SCAN": 1.32, "r²SCAN+rVV10": 1.31, "RPBE": 1.08}, {"member": "a dangling bond on Si, backed by three Si (a model of the Pb1 centre), at H122, 1.0 Å into the Si from interface 2, Si(001) under Si₄O₅N₂", "HSE06": 1.41, "HISS": 1.55, "r²SCAN": 1.32, "r²SCAN+rVV10": 1.33, "RPBE": 1.21}, {"member": "a dangling bond on Si, backed by two N and one O, at H148, 4.1 Å into the amorphous Si₄O₅N₂ from interface 1, Si(001) under Si₄O₅N₂", "note": "In HSE06 and r²SCAN the program warned that an end may lie above its minimum, which would make the barrier from it too low. In HSE06 the path passes a well of at least 0.96 eV, so it is more than one step, and only one of its tops was climbed. In HSE06 the path dips at least 0.09 eV under its end on that side of the top, so the barrier from that dip is higher. In r²SCAN the path passes a well of at least 0.30 eV, so it is more than one step, and only one of its tops was climbed. In r²SCAN another route's end, with the products placed otherwise, lies 0.13 eV under this one's, so the barrier from there is that much higher.", "HSE06": 1.12, "HISS": 1.19, "r²SCAN": 1.04, "r²SCAN+rVV10": 1.06, "RPBE": 1.04}, {"member": "a dangling bond on Si, backed by two N and one O, at H150, 1.9 Å into the amorphous Si₄O₅N₂ from interface 1, Si(001) under Si₄O₅N₂", "HSE06": 1.75, "HISS": 1.86, "r²SCAN": 1.62, "r²SCAN+rVV10": 1.61, "RPBE": 1.7}], "agreement": {"margin": 0.05, "all methods": {"on_each_member's_sign": {"agree": 4, "disagree": 0}, "on_each_pair's_order": {"agree": 4, "disagree": 0, "too_close_to_tell": 2}}, "HISS against HSE06": {"on_each_member's_sign": {"agree": 4, "disagree": 0}, "on_each_pair's_order": {"agree": 5, "disagree": 0, "too_close_to_tell": 1}, "mean_difference": 0.115, "mean_absolute_difference_as_percent_of_the_mean_size": 8.1, "mean_absolute_difference_in_changes_between_members_as_percent_of_their_mean_size": 12.5}, "r²SCAN against HSE06": {"on_each_member's_sign": {"agree": 4, "disagree": 0}, "on_each_pair's_order": {"agree": 5, "disagree": 0, "too_close_to_tell": 1}, "mean_difference": -0.09, "mean_absolute_difference_as_percent_of_the_mean_size": 6.4, "mean_absolute_difference_in_changes_between_members_as_percent_of_their_mean_size": 11.5}, "r²SCAN+rVV10 against HSE06": {"on_each_member's_sign": {"agree": 4, "disagree": 0}, "on_each_pair's_order": {"agree": 5, "disagree": 0, "too_close_to_tell": 1}, "mean_difference": -0.0875, "mean_absolute_difference_as_percent_of_the_mean_size": 6.2, "mean_absolute_difference_in_changes_between_members_as_percent_of_their_mean_size": 13.0}, "RPBE against HSE06": {"on_each_member's_sign": {"agree": 4, "disagree": 0}, "on_each_pair's_order": {"agree": 4, "disagree": 0, "too_close_to_tell": 2}, "mean_difference": -0.157, "mean_absolute_difference_as_percent_of_the_mean_size": 11.1, "mean_absolute_difference_in_changes_between_members_as_percent_of_their_mean_size": 45.3}}}, {"quantity": "the reverse barrier, in eV", "methods_and_checks": ["Plane-wave PAW DFT, with waves that fade out about a cutoff of 510 eV and end at 561, the one k-point (¼, ¼, ¼) and 0.01 eV of Gaussian smearing. A learned potential proposed each route, and r²SCAN and HSE06 each relaxed its ends and its elastic band, unless a member's note says otherwise. The other hybrids are single points on HSE06's path, and the other functionals on r²SCAN's. Each member has its own lowest route, so the partner atoms can differ, as well as what the series changes. A route has a start and an end. Each is this route's own local minimum, with the reactants or the products side by side, and their lowest form can lie well under it. A site alone was relaxed once from the clean stack's structure, with no search for lower forms. Against 10 measured activation energies of H₂'s reaction with dangling bonds and of the H's loss, with zero-point terms, HSE06 was 0.35 eV off on average (16% of their size). That missed our marks, but beat predicting no change between like cases. The others' mean misses were: HISS 0.36 eV (17%), r²SCAN 0.39 eV (18%). At the Si and Ge of a channel, its barriers counted from H₂ in the gas were on average 0.33 eV too low (21%), and its energies to free an H atom 0.48 eV too high (18%). Some of the measured barriers count from H₂ dissolved in the oxide, which could move that first error by 0.1 eV (6%) either way. Those are all in Si, SiGe, SiC or SiO₂, and no other material's, passivant's or step's energy was checked."], "members": [{"member": "a dangling bond on Si, backed by three Si (a centre of the Pb family), at H119, 0.9 Å into the Si from interface 1, Si(001) under Si₄O₅N₂", "note": "In r²SCAN another route's start, with the reactants placed otherwise, lies 0.22 eV under this one's, so the barrier from there is that much higher.", "HSE06": 1.96, "HISS": 2.12, "r²SCAN": 1.96, "r²SCAN+rVV10": 1.94, "RPBE": 1.79}, {"member": "a dangling bond on Si, backed by three Si (a model of the Pb1 centre), at H122, 1.0 Å into the Si from interface 2, Si(001) under Si₄O₅N₂", "HSE06": 1.82, "HISS": 1.97, "r²SCAN": 1.83, "r²SCAN+rVV10": 1.82, "RPBE": 1.65}, {"member": "a dangling bond on Si, backed by two N and one O, at H148, 4.1 Å into the amorphous Si₄O₅N₂ from interface 1, Si(001) under Si₄O₅N₂", "note": "In HSE06 and r²SCAN the program warned that an end may lie above its minimum, which would make the barrier from it too low. In HSE06 the path passes a well of at least 0.96 eV, so it is more than one step, and only one of its tops was climbed. In HSE06 the path dips at least 0.09 eV under its end on that side of the top, so the barrier from that dip is higher. In r²SCAN the path passes a well of at least 0.30 eV, so it is more than one step, and only one of its tops was climbed. In r²SCAN another route's end, with the products placed otherwise, lies 0.13 eV under this one's, so the barrier from there is that much higher.", "HSE06": 1.85, "HISS": 2.01, "r²SCAN": 1.89, "r²SCAN+rVV10": 1.9, "RPBE": 1.67}, {"member": "a dangling bond on Si, backed by two N and one O, at H150, 1.9 Å into the amorphous Si₄O₅N₂ from interface 1, Si(001) under Si₄O₅N₂", "HSE06": 2.67, "HISS": 2.84, "r²SCAN": 2.68, "r²SCAN+rVV10": 2.67, "RPBE": 2.57}], "agreement": {"margin": 0.05, "all methods": {"on_each_member's_sign": {"agree": 4, "disagree": 0}, "on_each_pair's_order": {"agree": 4, "disagree": 0, "too_close_to_tell": 2}}, "HISS against HSE06": {"on_each_member's_sign": {"agree": 4, "disagree": 0}, "on_each_pair's_order": {"agree": 5, "disagree": 0, "too_close_to_tell": 1}, "mean_difference": 0.16, "mean_absolute_difference_as_percent_of_the_mean_size": 7.7, "mean_absolute_difference_in_changes_between_members_as_percent_of_their_mean_size": 2.3}, "r²SCAN against HSE06": {"on_each_member's_sign": {"agree": 4, "disagree": 0}, "on_each_pair's_order": {"agree": 5, "disagree": 0, "too_close_to_tell": 1}, "mean_difference": 0.015, "mean_absolute_difference_as_percent_of_the_mean_size": 0.7, "mean_absolute_difference_in_changes_between_members_as_percent_of_their_mean_size": 4.5}, "r²SCAN+rVV10 against HSE06": {"on_each_member's_sign": {"agree": 4, "disagree": 0}, "on_each_pair's_order": {"agree": 4, "disagree": 0, "too_close_to_tell": 2}, "mean_difference": 0.0075, "mean_absolute_difference_as_percent_of_the_mean_size": 0.8, "mean_absolute_difference_in_changes_between_members_as_percent_of_their_mean_size": 7.9}, "RPBE against HSE06": {"on_each_member's_sign": {"agree": 4, "disagree": 0}, "on_each_pair's_order": {"agree": 5, "disagree": 0, "too_close_to_tell": 1}, "mean_difference": -0.155, "mean_absolute_difference_as_percent_of_the_mean_size": 7.5, "mean_absolute_difference_in_changes_between_members_as_percent_of_their_mean_size": 9.0}}}, {"quantity": "the reaction energy, in eV", "methods_and_checks": ["Plane-wave PAW DFT, with waves that fade out about a cutoff of 510 eV and end at 561, the one k-point (¼, ¼, ¼) and 0.01 eV of Gaussian smearing. A learned potential proposed each route, and r²SCAN and HSE06 each relaxed its ends and its elastic band, unless a member's note says otherwise. The other hybrids are single points on HSE06's path, and the other functionals on r²SCAN's. Each member has its own lowest route, so the partner atoms can differ, as well as what the series changes. A route has a start and an end. Each is this route's own local minimum, with the reactants or the products side by side, and their lowest form can lie well under it. A site alone was relaxed once from the clean stack's structure, with no search for lower forms. Against 10 measured activation energies of H₂'s reaction with dangling bonds and of the H's loss, with zero-point terms, HSE06 was 0.35 eV off on average (16% of their size). That missed our marks, but beat predicting no change between like cases. The others' mean misses were: HISS 0.36 eV (17%), r²SCAN 0.39 eV (18%). At the Si and Ge of a channel, its barriers counted from H₂ in the gas were on average 0.33 eV too low (21%), and its energies to free an H atom 0.48 eV too high (18%). Some of the measured barriers count from H₂ dissolved in the oxide, which could move that first error by 0.1 eV (6%) either way. Those are all in Si, SiGe, SiC or SiO₂, and no other material's, passivant's or step's energy was checked."], "members": [{"member": "a dangling bond on Si, backed by three Si (a centre of the Pb family), at H119, 0.9 Å into the Si from interface 1, Si(001) under Si₄O₅N₂", "note": "In r²SCAN another route's start, with the reactants placed otherwise, lies 0.22 eV under this one's, so the barrier from there is that much higher.", "HSE06": -0.58, "HISS": -0.6, "r²SCAN": -0.64, "r²SCAN+rVV10": -0.63, "RPBE": -0.71}, {"member": "a dangling bond on Si, backed by three Si (a model of the Pb1 centre), at H122, 1.0 Å into the Si from interface 2, Si(001) under Si₄O₅N₂", "HSE06": -0.41, "HISS": -0.43, "r²SCAN": -0.5, "r²SCAN+rVV10": -0.5, "RPBE": -0.44}, {"member": "a dangling bond on Si, backed by two N and one O, at H148, 4.1 Å into the amorphous Si₄O₅N₂ from interface 1, Si(001) under Si₄O₅N₂", "note": "In HSE06 and r²SCAN the program warned that an end may lie above its minimum, which would make the barrier from it too low. In HSE06 the path passes a well of at least 0.96 eV, so it is more than one step, and only one of its tops was climbed. In HSE06 the path dips at least 0.09 eV under its end on that side of the top, so the barrier from that dip is higher. In r²SCAN the path passes a well of at least 0.30 eV, so it is more than one step, and only one of its tops was climbed. In r²SCAN another route's end, with the products placed otherwise, lies 0.13 eV under this one's, so the barrier from there is that much higher.", "HSE06": -0.73, "HISS": -0.82, "r²SCAN": -0.84, "r²SCAN+rVV10": -0.84, "RPBE": -0.63}, {"member": "a dangling bond on Si, backed by two N and one O, at H150, 1.9 Å into the amorphous Si₄O₅N₂ from interface 1, Si(001) under Si₄O₅N₂", "HSE06": -0.93, "HISS": -0.99, "r²SCAN": -1.06, "r²SCAN+rVV10": -1.06, "RPBE": -0.87}], "agreement": {"margin": 0.05, "all methods": {"on_each_member's_sign": {"agree": 4, "disagree": 0}, "on_each_pair's_order": {"agree": 5, "disagree": 1}}, "HISS against HSE06": {"on_each_member's_sign": {"agree": 4, "disagree": 0}, "on_each_pair's_order": {"agree": 6, "disagree": 0}, "mean_difference": -0.0475, "mean_absolute_difference_as_percent_of_the_mean_size": 7.2, "mean_absolute_difference_in_changes_between_members_as_percent_of_their_mean_size": 14.6}, "r²SCAN against HSE06": {"on_each_member's_sign": {"agree": 4, "disagree": 0}, "on_each_pair's_order": {"agree": 6, "disagree": 0}, "mean_difference": -0.0975, "mean_absolute_difference_as_percent_of_the_mean_size": 14.7, "mean_absolute_difference_in_changes_between_members_as_percent_of_their_mean_size": 13.5}, "r²SCAN+rVV10 against HSE06": {"on_each_member's_sign": {"agree": 4, "disagree": 0}, "on_each_pair's_order": {"agree": 6, "disagree": 0}, "mean_difference": -0.095, "mean_absolute_difference_as_percent_of_the_mean_size": 14.3, "mean_absolute_difference_in_changes_between_members_as_percent_of_their_mean_size": 15.2}, "RPBE against HSE06": {"on_each_member's_sign": {"agree": 4, "disagree": 0}, "on_each_pair's_order": {"agree": 5, "disagree": 1}, "mean_difference": 0.0, "mean_absolute_difference_as_percent_of_the_mean_size": 12.1, "mean_absolute_difference_in_changes_between_members_as_percent_of_their_mean_size": 45.6}}}, {"quantity": "the top's height over the separated reactants, with the site neutral, any molecule in the gas and any carrier at the band edge of Si, in eV", "methods_and_checks": ["Plane-wave PAW DFT, with waves that fade out about a cutoff of 510 eV and end at 561, the one k-point (¼, ¼, ¼) and 0.01 eV of Gaussian smearing. A learned potential proposed each route, and r²SCAN and HSE06 each relaxed its ends and its elastic band, unless a member's note says otherwise. The other hybrids are single points on HSE06's path, and the other functionals on r²SCAN's. Each member has its own lowest route, so the partner atoms can differ, as well as what the series changes. A route has a start and an end. Each is this route's own local minimum, with the reactants or the products side by side, and their lowest form can lie well under it. A site alone was relaxed once from the clean stack's structure, with no search for lower forms. Against 10 measured activation energies of H₂'s reaction with dangling bonds and of the H's loss, with zero-point terms, HSE06 was 0.35 eV off on average (16% of their size). That missed our marks, but beat predicting no change between like cases. The others' mean misses were: HISS 0.36 eV (17%), r²SCAN 0.39 eV (18%). At the Si and Ge of a channel, its barriers counted from H₂ in the gas were on average 0.33 eV too low (21%), and its energies to free an H atom 0.48 eV too high (18%). Some of the measured barriers count from H₂ dissolved in the oxide, which could move that first error by 0.1 eV (6%) either way. Those are all in Si, SiGe, SiC or SiO₂, and no other material's, passivant's or step's energy was checked."], "members": [{"member": "a dangling bond on Si, backed by three Si (a centre of the Pb family), at H119, 0.9 Å into the Si from interface 1, Si(001) under Si₄O₅N₂", "note": "In r²SCAN another route's start, with the reactants placed otherwise, lies 0.22 eV under this one's, so the barrier from there is that much higher.", "HSE06": 2.13, "HISS": 2.21, "r²SCAN": 1.83, "r²SCAN+rVV10": 1.65, "RPBE": 2.32}, {"member": "a dangling bond on Si, backed by three Si (a model of the Pb1 centre), at H122, 1.0 Å into the Si from interface 2, Si(001) under Si₄O₅N₂", "HSE06": 1.9, "HISS": 1.97, "r²SCAN": 1.6, "r²SCAN+rVV10": 1.43, "RPBE": 2.1}, {"member": "a dangling bond on Si, backed by two N and one O, at H148, 4.1 Å into the amorphous Si₄O₅N₂ from interface 1, Si(001) under Si₄O₅N₂", "note": "In HSE06 and r²SCAN the program warned that an end may lie above its minimum, which would make the barrier from it too low. In HSE06 the path passes a well of at least 0.96 eV, so it is more than one step, and only one of its tops was climbed. In HSE06 the path dips at least 0.09 eV under its end on that side of the top, so the barrier from that dip is higher. In r²SCAN the path passes a well of at least 0.30 eV, so it is more than one step, and only one of its tops was climbed. In r²SCAN another route's end, with the products placed otherwise, lies 0.13 eV under this one's, so the barrier from there is that much higher.", "HSE06": 0.96, "HISS": 0.99, "r²SCAN": 0.67, "r²SCAN+rVV10": 0.52, "RPBE": 1.18}, {"member": "a dangling bond on Si, backed by two N and one O, at H150, 1.9 Å into the amorphous Si₄O₅N₂ from interface 1, Si(001) under Si₄O₅N₂", "HSE06": 1.51, "HISS": 1.59, "r²SCAN": 1.26, "r²SCAN+rVV10": 1.11, "RPBE": 1.63}], "agreement": {"margin": 0.05, "all methods": {"on_each_member's_sign": {"agree": 4, "disagree": 0}, "on_each_pair's_order": {"agree": 6, "disagree": 0}}, "HISS against HSE06": {"on_each_member's_sign": {"agree": 4, "disagree": 0}, "on_each_pair's_order": {"agree": 6, "disagree": 0}, "mean_difference": 0.065, "mean_absolute_difference_as_percent_of_the_mean_size": 4.0, "mean_absolute_difference_in_changes_between_members_as_percent_of_their_mean_size": 4.1}, "r²SCAN against HSE06": {"on_each_member's_sign": {"agree": 4, "disagree": 0}, "on_each_pair's_order": {"agree": 6, "disagree": 0}, "mean_difference": -0.285, "mean_absolute_difference_as_percent_of_the_mean_size": 17.5, "mean_absolute_difference_in_changes_between_members_as_percent_of_their_mean_size": 4.1}, "r²SCAN+rVV10 against HSE06": {"on_each_member's_sign": {"agree": 4, "disagree": 0}, "on_each_pair's_order": {"agree": 6, "disagree": 0}, "mean_difference": -0.447, "mean_absolute_difference_as_percent_of_the_mean_size": 27.5, "mean_absolute_difference_in_changes_between_members_as_percent_of_their_mean_size": 6.9}, "RPBE against HSE06": {"on_each_member's_sign": {"agree": 4, "disagree": 0}, "on_each_pair's_order": {"agree": 6, "disagree": 0}, "mean_difference": 0.182, "mean_absolute_difference_as_percent_of_the_mean_size": 11.2, "mean_absolute_difference_in_changes_between_members_as_percent_of_their_mean_size": 7.9}}}, {"quantity": "the reaction energy between the separated reactants and products, in eV", "methods_and_checks": ["Plane-wave PAW DFT, with waves that fade out about a cutoff of 510 eV and end at 561, the one k-point (¼, ¼, ¼) and 0.01 eV of Gaussian smearing. A learned potential proposed each route, and r²SCAN and HSE06 each relaxed its ends and its elastic band, unless a member's note says otherwise. The other hybrids are single points on HSE06's path, and the other functionals on r²SCAN's. Each member has its own lowest route, so the partner atoms can differ, as well as what the series changes. A route has a start and an end. Each is this route's own local minimum, with the reactants or the products side by side, and their lowest form can lie well under it. A site alone was relaxed once from the clean stack's structure, with no search for lower forms. Against 10 measured activation energies of H₂'s reaction with dangling bonds and of the H's loss, with zero-point terms, HSE06 was 0.35 eV off on average (16% of their size). That missed our marks, but beat predicting no change between like cases. The others' mean misses were: HISS 0.36 eV (17%), r²SCAN 0.39 eV (18%). At the Si and Ge of a channel, its barriers counted from H₂ in the gas were on average 0.33 eV too low (21%), and its energies to free an H atom 0.48 eV too high (18%). Some of the measured barriers count from H₂ dissolved in the oxide, which could move that first error by 0.1 eV (6%) either way. Those are all in Si, SiGe, SiC or SiO₂, and no other material's, passivant's or step's energy was checked."], "members": [{"member": "a dangling bond on Si, backed by three Si (a centre of the Pb family), at H119, 0.9 Å into the Si from interface 1, Si(001) under Si₄O₅N₂", "note": "In r²SCAN another route's start, with the reactants placed otherwise, lies 0.22 eV under this one's, so the barrier from there is that much higher.", "HSE06": -0.51, "HISS": -0.55, "r²SCAN": -0.74, "r²SCAN+rVV10": -0.8, "RPBE": -0.44}, {"member": "a dangling bond on Si, backed by three Si (a model of the Pb1 centre), at H122, 1.0 Å into the Si from interface 2, Si(001) under Si₄O₅N₂", "HSE06": -0.57, "HISS": -0.61, "r²SCAN": -0.8, "r²SCAN+rVV10": -0.86, "RPBE": -0.49}, {"member": "a dangling bond on Si, backed by two N and one O, at H148, 4.1 Å into the amorphous Si₄O₅N₂ from interface 1, Si(001) under Si₄O₅N₂", "note": "In HSE06 and r²SCAN the program warned that an end may lie above its minimum, which would make the barrier from it too low. In HSE06 the path passes a well of at least 0.96 eV, so it is more than one step, and only one of its tops was climbed. In HSE06 the path dips at least 0.09 eV under its end on that side of the top, so the barrier from that dip is higher. In r²SCAN the path passes a well of at least 0.30 eV, so it is more than one step, and only one of its tops was climbed. In r²SCAN another route's end, with the products placed otherwise, lies 0.13 eV under this one's, so the barrier from there is that much higher.", "HSE06": -1.06, "HISS": -1.14, "r²SCAN": -1.3, "r²SCAN+rVV10": -1.36, "RPBE": -0.9}, {"member": "a dangling bond on Si, backed by two N and one O, at H150, 1.9 Å into the amorphous Si₄O₅N₂ from interface 1, Si(001) under Si₄O₅N₂", "HSE06": -1.17, "HISS": -1.25, "r²SCAN": -1.39, "r²SCAN+rVV10": -1.44, "RPBE": -1.03}], "agreement": {"margin": 0.05, "all methods": {"on_each_member's_sign": {"agree": 4, "disagree": 0}, "on_each_pair's_order": {"agree": 5, "disagree": 0, "too_close_to_tell": 1}}, "HISS against HSE06": {"on_each_member's_sign": {"agree": 4, "disagree": 0}, "on_each_pair's_order": {"agree": 6, "disagree": 0}, "mean_difference": -0.06, "mean_absolute_difference_as_percent_of_the_mean_size": 7.3, "mean_absolute_difference_in_changes_between_members_as_percent_of_their_mean_size": 6.5}, "r²SCAN against HSE06": {"on_each_member's_sign": {"agree": 4, "disagree": 0}, "on_each_pair's_order": {"agree": 6, "disagree": 0}, "mean_difference": -0.23, "mean_absolute_difference_as_percent_of_the_mean_size": 27.8, "mean_absolute_difference_in_changes_between_members_as_percent_of_their_mean_size": 2.4}, "r²SCAN+rVV10 against HSE06": {"on_each_member's_sign": {"agree": 4, "disagree": 0}, "on_each_pair's_order": {"agree": 6, "disagree": 0}, "mean_difference": -0.288, "mean_absolute_difference_as_percent_of_the_mean_size": 34.7, "mean_absolute_difference_in_changes_between_members_as_percent_of_their_mean_size": 3.6}, "RPBE against HSE06": {"on_each_member's_sign": {"agree": 4, "disagree": 0}, "on_each_pair's_order": {"agree": 5, "disagree": 0, "too_close_to_tell": 1}, "mean_difference": 0.112, "mean_absolute_difference_as_percent_of_the_mean_size": 13.6, "mean_absolute_difference_in_changes_between_members_as_percent_of_their_mean_size": 13.4}}}]}